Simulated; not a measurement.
{"material": "amorphous Al₆₉B₂₃Si₈ oxide", "family": "silicate glasses and oxynitrides", "design": {"base": "Al", "second": "B", "second_percent": 23, "third": "Si", "third_percent": 8, "fourth": null, "fourth_percent": 0, "nitrogen": 0}, "nominal_atomic_percent": {"Al": 27.17, "B": 9.06, "O": 60.63, "Si": 3.15}, "method": "One cell of this glass, which learned potentials quenched from the melt and DFT then relaxed. One cell's values scatter about the glass's. Springs kept the hot anions from pairing. So fast a quench leaves more disorder than a real glass has, and the composition may really crystallise or unmix. VASP then calculated the cells in r²SCAN+rVV10 at one k-point, without spin. A cell counts as relaxed if no force is over 0.15 eV/Å. A learned potential proposes how the ions follow a strain or a field, and directions in which it slides are pinned. That can leave one cell's modulus a fifth too high. The moduli are Voigt's averages, an upper bound. Neighbours are counted within 1.32 times the cation's usual distance to its three nearest anions, and their means are over the cations. The mean bond length averages each kind of bond's median. The formation energy is from the elements' crystals and molecules, whose runs had their own cutoff and k-meshes, with no correction. The electrons' responses are plain r²SCAN's. The spectrum is of independent electrons on a finer mesh, with the empty bands raised by HSE06's shift. Tauc's line is fitted where α is 30,000 to 200,000 per cm, and no gap is given where it ends well below the cells' lowest transitions. The index is at 633 nm, from ε∞ in a finite field, with that spectrum's dispersion.", "check_against_measurements": {"summary": "Against measurements on dense films and bulk glasses of oxides and oxynitrides, this method's mean error, and its root-mean-square error in a change, were: density 1% low and 5% (45 cases); Young's modulus 18% low and 21% (29 cases); index 1% high and 3% (34 cases); dielectric constant κ 3% low and 37% (76 cases); Tauc gap 13% low and 23% (31 cases, and 1 with no value). Over amorphous materials of all sorts, they were 1% high and 2% for 50 bond lengths, and 1% high and 13% for 53 coordination numbers. No formation energy or thermal conductivity was compared.", "properties": {"density": {"bar": "met", "least_change_taken_as_resolved": "12%"}, "Young's modulus": {"bar": "missed, with an error in a change of 21% (23% among films), against a bar of 11% and 64% for predicting no change", "least_change_taken_as_resolved": "26%"}, "refractive index": {"bar": "missed, with an error in a change of 4.1% among films, against a bar of 3.5% and 19% for predicting no change", "least_change_taken_as_resolved": "7%"}, "dielectric constant κ": {"bar": "missed, with an error in a change of 37% (45% among films), against a bar of 15% and 90% for predicting no change", "least_change_taken_as_resolved": "57%"}, "Tauc gap": {"bar": "missed, with an error in a change of 23%, against a bar of 9% and 39% for predicting no change", "least_change_taken_as_resolved": "26%"}, "mean bond length": {"bar": "missed, with an error in a change of 2.7% among films, against a bar of 2% and 22% for predicting no change", "least_change_taken_as_resolved": "4%"}, "mean coordination number": {"bar": "missed, with an error in a change of 13% (15% among films), against a bar of 10% and 69% for predicting no change", "least_change_taken_as_resolved": "17%"}}}, "atoms_in_the_cell": {"Al": 27, "B": 9, "O": 60, "Si": 3}, "density_g_per_cm3": 2.571, "youngs_modulus_gpa": 97.406, "mean_coordination": 4.026, "mean_bond_length_angstrom": 1.705, "formation_energy_ev_per_atom": -2.992, "static_dielectric_constant": 5.73, "refractive_index": 1.572, "tauc_gap_ev": 5.843, "bulk_modulus_gpa": 66.297, "shear_modulus_gpa": 38.803, "electronic_dielectric_constant": 2.438, "hse06_gap_between_levels_at_gamma_ev": 5.031, "failures": [], "structure_from_the_learned_potential": {"cubic_cell_side_angstrom": 10.618, "positions_angstrom": {"Al": [[1.657, 7.402, 0.359], [9.469, 0.244, 8.726], [9.22, 7.861, 1.571], [5.801, 2.927, 8.402], [8.34, 9.996, 5.561], [0.448, 8.006, 8.2], [10.22, 0.963, 3.079], [10.521, 9.095, 3.877], [0.68, 3.447, 3.31], [6.781, 6.029, 8.441], [2.543, 9.742, 2.33], [6.701, 1.129, 9.905], [5.848, 4.119, 6.029], [1.364, 5.09, 8.886], [5.85, 3.463, 1.189], [7.437, 1.412, 6.896], [3.497, 4.963, 4.327], [0.802, 6.148, 3.204], [5.187, 0.969, 2.364], [3.491, 5.621, 1.077], [2.847, 3.02, 9.734], [6.771, 7.012, 5.244], [6.867, 5.762, 0.5], [2.981, 3.325, 6.986], [8.994, 4.838, 1.669], [3.111, 6.574, 6.946], [0.584, 9.683, 0.017]], "B": [[4.582, 10.225, 8.531], [8.434, 7.655, 6.813], [3.632, 0.629, 6.434], [1.078, 7.703, 5.667], [0.373, 2.57, 7.904], [9.397, 5.02, 9.625], [9.933, 2.411, 5.652], [1.178, 1.628, 0.902], [5.679, 0.205, 4.921]], "O": [[2.066, 9.095, 0.719], [1.512, 3.165, 8.486], [4.094, 3.994, 5.631], [2.317, 1.944, 0.292], [2.38, 5.055, 7.349], [8.013, 5.423, 9.575], [6.082, 0.246, 3.661], [5.804, 2.689, 10.236], [8.648, 10.496, 7.233], [9.92, 4.693, 0.217], [0.411, 8.841, 5.484], [0.896, 10.228, 2.966], [9.491, 7.619, 7.571], [3.112, 8.438, 3.374], [10.21, 5.047, 8.557], [5.097, 2.699, 2.48], [6.703, 0.007, 5.869], [6.046, 2.482, 6.564], [10.483, 2.283, 4.351], [3.683, 0.292, 2.06], [10.262, 7.597, 2.986], [2.593, 4.673, 10.308], [7.189, 7.088, 7.107], [4.528, 9.176, 9.433], [1.332, 6.901, 9.289], [0.774, 2.197, 2.116], [9.337, 10.362, 4.198], [4.353, 6.972, 8.063], [6.035, 4.64, 7.778], [7.439, 4.168, 1.363], [2.783, 1.669, 6.438], [3.694, 10.331, 7.505], [5.543, 0.523, 8.73], [6.115, 6.965, 9.855], [6.611, 5.325, 5.067], [3.595, 7.123, 0.11], [1.705, 7.672, 6.929], [1.157, 6.64, 4.861], [8.175, 6.482, 1.495], [4.099, 5.989, 2.961], [10.185, 4.795, 2.955], [0.194, 9.619, 8.901], [0.221, 2.895, 6.568], [8.305, 9.281, 1.749], [6.472, 0.579, 1.034], [3.724, 6.573, 5.278], [7.46, 2.06, 8.547], [5.672, 7.896, 4.246], [8.262, 8.153, 5.49], [1.965, 4.496, 3.702], [10.259, 1.745, 8.603], [8.667, 2.093, 5.83], [0.322, 0.664, 0.473], [10.455, 8.092, 0.373], [5.194, 5.081, 0.792], [8.837, 1.254, 2.051], [4.009, 3.007, 8.426], [1.79, 6.259, 1.692], [4.377, 0.34, 5.309], [8.336, 0.181, 10.165]], "Si": [[4.187, 7.403, 3.886], [8.057, 0.142, 1.23], [4.588, 7.59, 9.531]]}}, "structure_relaxed_by_dft": {"cubic_cell_side_angstrom": 10.649, "positions_angstrom": {"Al": [[1.662, 7.417, 0.365], [9.507, 0.248, 8.75], [9.245, 7.885, 1.567], [5.821, 2.942, 8.427], [8.382, 10.028, 5.585], [0.44, 8.016, 8.238], [10.258, 0.964, 3.095], [10.56, 9.122, 3.874], [0.69, 3.454, 3.302], [6.803, 6.038, 8.471], [2.553, 9.762, 2.328], [6.728, 1.146, 9.932], [5.856, 4.142, 6.056], [1.372, 5.099, 8.922], [5.865, 3.479, 1.189], [7.478, 1.444, 6.905], [3.494, 4.984, 4.353], [0.796, 6.164, 3.209], [5.2, 0.969, 2.357], [3.5, 5.638, 1.088], [2.871, 3.034, 9.768], [6.781, 7.04, 5.272], [6.886, 5.775, 0.498], [2.992, 3.342, 7.019], [9.014, 4.847, 1.675], [3.104, 6.595, 6.971], [0.591, 9.707, 0.01]], "B": [[4.589, 10.258, 8.581], [8.459, 7.675, 6.843], [3.648, 0.635, 6.474], [1.063, 7.708, 5.68], [0.391, 2.58, 7.926], [9.426, 5.022, 9.652], [9.991, 2.432, 5.669], [1.185, 1.632, 0.896], [5.704, 0.218, 4.937]], "O": [[2.069, 9.115, 0.72], [1.529, 3.172, 8.524], [4.101, 4.021, 5.663], [2.329, 1.957, 0.293], [2.389, 5.07, 7.382], [8.038, 5.438, 9.597], [6.082, 0.251, 3.664], [5.832, 2.712, 10.263], [8.682, 10.54, 7.255], [9.94, 4.701, 0.221], [0.43, 8.866, 5.478], [0.898, 10.254, 2.956], [9.52, 7.642, 7.595], [3.112, 8.461, 3.379], [10.248, 5.04, 8.585], [5.101, 2.699, 2.468], [6.756, 0.046, 5.867], [6.072, 2.503, 6.579], [10.528, 2.294, 4.36], [3.702, 0.275, 2.056], [10.284, 7.621, 2.988], [2.605, 4.686, 10.345], [7.214, 7.094, 7.134], [4.537, 9.195, 9.473], [1.326, 6.91, 9.328], [0.777, 2.192, 2.119], [9.376, 10.389, 4.212], [4.343, 7.001, 8.09], [6.046, 4.656, 7.805], [7.458, 4.177, 1.363], [2.806, 1.684, 6.468], [3.694, 10.375, 7.557], [5.553, 0.523, 8.787], [6.123, 6.972, 9.879], [6.615, 5.351, 5.092], [3.6, 7.138, 0.113], [1.68, 7.672, 6.955], [1.13, 6.639, 4.873], [8.204, 6.499, 1.486], [4.101, 6.007, 2.98], [10.219, 4.805, 2.951], [0.184, 9.638, 8.931], [0.261, 2.911, 6.582], [8.33, 9.309, 1.727], [6.505, 0.597, 1.036], [3.704, 6.598, 5.296], [7.473, 2.067, 8.566], [5.675, 7.916, 4.276], [8.273, 8.187, 5.519], [1.974, 4.503, 3.707], [10.294, 1.748, 8.603], [8.722, 2.131, 5.864], [0.338, 0.663, 0.452], [10.492, 8.118, 0.38], [5.211, 5.105, 0.807], [8.88, 1.248, 2.058], [4.028, 3.019, 8.453], [1.795, 6.284, 1.704], [4.41, 0.33, 5.361], [8.365, 0.198, 10.187]], "Si": [[4.187, 7.426, 3.905], [8.09, 0.149, 1.224], [4.592, 7.606, 9.563]]}}, "run_times": ["melt and quench on the learned potential PET-MAD-S 1.6 (with VASP's single points, to correct its pressure), 6 runs (99 to 102 atoms): 2,463 to 5,593 s each on 4 vCPUs (AMD EPYC, Intel Xeon).", "r²SCAN+rVV10 relaxation in VASP, 6 runs (99 to 102 atoms): 237 to 796 s each on 16 vCPUs (AMD EPYC).", "r²SCAN response to a field in VASP, 4 runs (99 atoms): 304 to 1,017 s each on 16 vCPUs (AMD EPYC, Intel Xeon).", "r²SCAN+rVV10 force constants in VASP, 4 runs (99 atoms): 313 to 527 s each on 16 vCPUs (Intel Xeon).", "r²SCAN+rVV10 elastic constants in VASP, 6 runs (99 to 102 atoms): 654 to 936 s each on 16 vCPUs (AMD EPYC, Intel Xeon).", "HSE06 levels in VASP, 4 runs (99 atoms): 71 to 136 s each on 16 vCPUs (AMD EPYC, Intel Xeon).", "r²SCAN optical spectrum in VASP, 4 runs (99 atoms): 184 to 662 s each on 16 vCPUs (AMD EPYC, Intel Xeon)."]}